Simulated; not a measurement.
{"formula": "C17H21N", "space_group": "P-1", "property": "orbital make-up of the electronic states", "method": {"name": "r²SCAN+rVV10, with Löwdin's projections of the states", "program": "our DFT code", "known_error": "In our tests on 61 crystals, our DFT code and VASP agreed within 0.05 eV on a centre and 1 point on a share nine times in ten, but another choice of orbitals often changes a share by 10 to 60% of itself, and typically moves a centre by 0.1 eV, or by 0.3 for an early metal's d and 0.7 for a metal's p."}, "notes": ["Our DFT code projects the states on free atoms' orbitals, made orthogonal by Löwdin's method, and our own script averages over energy, so counts and shares are approximate.", "A shell's centre is the mean energy of the middle 80% of its filled states, over all its element's atoms, and its marks are the means around their 10% and 90% points. Its count includes its share of the bonds, so a formally empty shell has one too.", "What a shell has below the lowest energy that is counted, as in the 2s bands of N, O and F, is left out, so its count can be short.", "Energies are from the valence-band top, and states are counted down to −12 eV. A shell may have gaps between its marks, so its centre is a mean and needn't be a level. Weight in a distant band can pull a mark far out, and the centre too.", "The shares of the highest filled and the lowest empty state are means over any states that are degenerate with them. Those within 0.3 eV can differ, since a flatter band nearby can outweigh that state.", "The rest of the states lies in shells that aren't named, such as most elements' outer s, or in no orbital, as between the atoms.", "The remaining notes are on the crystal's structure and ground state.", "In a crystal of molecules, the gap in r²SCAN+rVV10 was typically 35 to 45% narrower than by G₀W₀ in our tests."], "structure": {"cell": {"a": 5.964, "b": 8.592, "c": 13.878, "alpha": 74.02, "beta": 78.48, "gamma": 69.99}, "sites": [["C", "2i", 0.0059, 0.2601, 0.1549], ["C", "2i", 0.0299, 0.2011, 0.8653], ["C", "2i", 0.0281, 0.0875, 0.1776], ["C", "2i", 0.0769, 0.2101, 0.4372], ["C", "2i", 0.0861, 0.7483, 0.2989], ["C", "2i", 0.1307, 0.1528, 0.7622], ["C", "2i", 0.137, 0.2191, 0.5372], ["C", "2i", 0.1736, 0.9662, 0.7781], ["C", "2i", 0.2006, 0.7277, 0.5533], ["C", "2i", 0.2161, 0.6231, 0.8247], ["C", "2i", 0.2254, 0.8064, 0.1191], ["C", "2i", 0.2492, 0.9536, 0.1541], ["C", "2i", 0.2783, 0.6974, 0.4465], ["C", "2i", 0.2956, 0.7752, 0.2221], ["C", "2i", 0.3938, 0.8494, 0.757], ["C", "2i", 0.395, 0.7428, 0.0331], ["C", "2i", 0.4158, 0.6769, 0.781], ["H", "2i", 0.0234, 0.3317, 0.8611], ["H", "2i", 0.099, 0.6111, 0.3169], ["H", "2i", 0.1357, 0.1169, 0.9262], ["H", "2i", 0.1611, 0.3032, 0.1209], ["H", "2i", 0.1567, 0.2886, 0.3732], ["H", "2i", 0.1438, 0.08, 0.4265], ["H", "2i", 0.1609, 0.3441, 0.5309], ["H", "2i", 0.2341, 0.4888, 0.8439], ["H", "2i", 0.2686, 0.8235, 0.5646], ["H", "2i", 0.2694, 0.6118, 0.6096], ["H", "2i", 0.292, 0.1883, 0.7272], ["H", "2i", 0.3005, 0.1204, 0.5621], ["H", "2i", 0.3169, 0.5614, 0.4477], ["H", "2i", 0.3282, 0.8133, 0.9608], ["H", "2i", 0.4075, 0.9926, 0.1201], ["H", "2i", 0.4392, 0.7331, 0.4098], ["H", "2i", 0.4173, 0.6087, 0.0397], ["H", "2i", 0.4121, 0.4156, 0.2342], ["H", "2i", 0.4278, 0.2448, 0.9685], ["H", "2i", 0.4776, 0.7045, 0.2387], ["H", "2i", 0.4514, 0.1068, 0.2766], ["N", "2i", 0.0724, 0.8005, 0.391]], "relaxed_in": "r²SCAN+rVV10", "starting_structure": "a measured one from the Crystallography Open Database"}, "values": {"filled_shells": {"C 2p": {"electrons_per_atom": 2.9, "centre_eV": -5.06, "lower_mark_eV": -9.3, "upper_mark_eV": -1.9}, "H 1s": {"electrons_per_atom": 0.7, "centre_eV": -5.61, "lower_mark_eV": -9.7, "upper_mark_eV": -2.5}, "N 2p": {"electrons_per_atom": 3.4, "centre_eV": -3.77, "lower_mark_eV": -9.0, "upper_mark_eV": -0.1}}, "shares_within_0.3_eV_of_the_valence_band_top_percent": {"N 2p": 60, "H 1s": 20, "C 2p": 13, "the rest": 7}, "shares_within_0.3_eV_of_the_conduction_band_bottom_percent": {"C 2p": 87, "H 1s": 4, "the rest": 10}, "shares_of_the_highest_filled_state_percent": {"N 2p": 61, "H 1s": 21, "C 2p": 11, "the rest": 7}, "shares_of_the_lowest_empty_state_percent": {"C 2p": 88, "H 1s": 3, "the rest": 10}}, "ground_state": {"method": "r²SCAN+rVV10", "program": "our DFT code", "energy_above_hull_meV_per_atom": 132, "magnetic_order": "none"}, "run_times": {"this_property": ["Our DFT code, r²SCAN+rVV10 single point with density of states (78 atoms, 60 k-points, 350-point k-mesh for the density of states): 4.0 min on 16 vCPUs (Intel Xeon)."]}}